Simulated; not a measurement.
{"property": "binding energies and charge levels of a defect pair", "host": "wurtzite GaN", "formula": "GaN", "space_group": "P6_3mc", "defect": "Al on a site of Ga next to Cd on a site of Ga", "symbol": "Al_Ga–Cd_Ga", "method": "The defects' values and the gaps are calculated by DFT, and not measured. The main ones are the hybrid HSE06's, with r²SCAN's beside them where those were obtained. The program is the DFT code, a plane-wave PAW code, at 420 eV, with one mean-value k-point in each supercell. In every functional the cell is held at r²SCAN's lattice, and the host's sites and the distances between them are r²SCAN's. At each charge r²SCAN relaxed many starts in the small cell (sites, bonds made or broken, spins and random moves), and the best of those in the main cell. HSE06 then relaxed the best few at the charges that might be stable, with further starts where a carrier might settle on one atom. Charged cells have Kumagai and Oba's correction (Phys. Rev. B 89, 195205), by our own code, with the static permittivity. Band edges are the perfect crystal's in the same functional, a hybrid's from a coarse mesh plus r²SCAN's change to a fine one, and they aren't shifted to the measured gap. As a check of the size, r²SCAN's lowest structures were relaxed again in the large cell. There is no spin–orbit coupling, dispersion term or vibrational energy. Each run's spin is collinear and fixed. Open shells with no net spin were tried only on dangling bonds in a covalent crystal, or where some moments had turned over by themselves. Holes on separate anions were mostly tried only with parallel spins, so their net spin is undecided.", "known_error": "Against 60 measured levels of pairs, most of them in Si and none a deep one in an oxide, this method's HSE06 missed by 0.09 eV on average and by at most 0.42, so close levels or spins may be in the wrong order, and 14 of the 60 came out metastable or at or beyond a band's edge. Against 18 measured binding energies HSE06 missed by 0.21 eV on average and by at most 0.74, nearly always binding too strongly. Other functionals' values weren't checked against measurements. Levels in wide-gap oxides and nitrides are probably less sure, since they move with the share of exact exchange. The large cell moved about 95% of r²SCAN's levels and bindings by 0.09 eV or less, though it tends to move a layered host's further. Searching 61 defects again, with three times the random moves, found a lower state in HSE06 for 5 of them, by 0.2 to 0.5 eV, and at 7 of 183 stable charges.", "definitions": "The two parts are nearest neighbours of their kinds of site, and an interstitial lies beside its partner or on an atom beside it. A binding energy is the separate parts' energy less the pair's, so it's positive where they attract. At a fixed charge the parts share it in the cheapest way that their counted states allow, which may leave a hole (h⁺) or an electron (e⁻) to the crystal. At a given Fermi level each has its own stable charge, and electrons come and go at that level. A neutral defect is the lowest of its neutral state and its charged ones with their carriers given to the crystal, at the band's edge or self-trapped. Each charge has the lowest sites, shape and spin that were found for it, so a level may join states on unlike sites. Levels are thermodynamic. Stable charges, structures and unlabelled values are HSE06's. A level at or just beyond an edge is of a localised state, and may lie inside the real gap, above all where HSE06's is too narrow. Another functional's values are for the same charges, from its own valence band, and may lie outside its own gap. They're left out where no such state was obtained in it, or its lowest isn't counted. A state isn't counted if a carrier has over 30% of its weight spread on the far half of the atoms, so shallow, hydrogen-like levels are missing, and such a donor or acceptor shows as charged across the gap. Nor is one in which the host breaks down at an extreme charge, by joining its anions with more holes than the parts bring or by further atoms leaving their sites, though most that have a milder charge's shape do count, as do most pairs with v_O at +2. Such states weren't searched in full. A state's energy is its cell's less the perfect cell's, with its electrons exchanged at the valence band's top and no reservoir for its atoms. Its nearest atoms are in Å from its middle. An atom's moment is the spin in its share of the cell, which can be a neighbour's dangling bond's. A small v is a vacancy.", "notes_with_values_in_HSE06_unless_they_name_another_method": [], "band_gap_eV": {"HSE06": 3.2, "r2SCAN": 2.35}, "binding_energies": {"at_fixed_charge": [{"reaction": "Al_Ga(0) + Cd_Ga(0) → Al_Ga–Cd_Ga(0)", "binding_eV": {"HSE06": 0.05, "r2SCAN": 0.04, "r2SCAN_in_the_large_cell": 0.04}}, {"reaction": "Al_Ga(0) + Cd_Ga(-1) → Al_Ga–Cd_Ga(-1)", "binding_eV": {"HSE06": 0.06, "r2SCAN": 0.05, "r2SCAN_in_the_large_cell": 0.05}}], "by_fermi_level_in_HSE06": [{"fermi_level": "the valence band's top", "reaction": "Al_Ga(0) + Cd_Ga(0) → Al_Ga–Cd_Ga(0)", "binding_eV": {"HSE06": 0.05}}, {"fermi_level": "mid-gap", "reaction": "Al_Ga(0) + Cd_Ga(-1) → Al_Ga–Cd_Ga(-1)", "binding_eV": {"HSE06": 0.06}}, {"fermi_level": "the conduction band's bottom", "reaction": "Al_Ga(0) + Cd_Ga(-1) → Al_Ga–Cd_Ga(-1)", "binding_eV": {"HSE06": 0.06}}], "between_neutral_defects_in_HSE06": {"binding_eV": {"HSE06": 0.05}, "with_their_carriers_in_the_crystal": []}, "further_apart_in_r2SCAN": {"charge": -1, "about": "Some pairings beyond nearest neighbours, on the nearest pair's kinds of site, each relaxed once at its spin, with no search. A negative energy means that it's bound more strongly.", "pairings": [{"sites_apart_Å": 4.5, "energy_above_the_nearest_pair_eV": {"r2SCAN": 0.04}}, {"sites_apart_Å": 4.5, "energy_above_the_nearest_pair_eV": {"r2SCAN": 0.05}}, {"sites_apart_Å": 4.5, "energy_above_the_nearest_pair_eV": {"r2SCAN": 0.06}}]}}, "stable_charges_in_HSE06": [0, -1], "charge_transition_levels": [{"transition": "(0/-1)", "above_valence_band_eV": {"HSE06": 0.47, "r2SCAN": 0.22, "r2SCAN_in_the_large_cell": 0.22}, "below_conduction_band_in_HSE06_eV": 2.73}], "parts_alone": {"Al_Ga": {"stable_charges_in_HSE06": [0], "charge_transition_levels": []}, "Cd_Ga": {"stable_charges_in_HSE06": [0, -1], "charge_transition_levels": [{"transition": "(0/-1)", "above_valence_band_eV": {"HSE06": 0.47, "r2SCAN": 0.24, "r2SCAN_in_the_large_cell": 0.23}, "below_conduction_band_in_HSE06_eV": 2.73}]}}, "states": [{"method": "HSE06", "charge": 1, "stable_for_fermi_levels_eV": null, "net_spin_μB": 2, "structure": "One Cd lies on a 4-fold site of Ga, with 4 N at 2.11 to 2.23 Å. One Al lies on a 4-fold site of Ga, with 4 N at 1.87 to 1.90 Å. Those two atoms are 3.22 Å apart. Its largest moments, in μB, are 0.57 on N, 0.51 on N, 0.17 on N and 0.15 on N.", "energy_eV": {"HSE06": -1226.373}, "of_which_Kumagai_Oba_correction_eV": 0.188}, {"method": "HSE06", "charge": 0, "stable_for_fermi_levels_eV": [0.0, 0.47], "net_spin_μB": 1, "structure": "One Al lies on a 4-fold site of Ga, with 4 N at 1.85 to 1.90 Å. One Cd lies on a 4-fold site of Ga, with 4 N at 2.14 to 2.26 Å. Those two atoms are 3.23 Å apart. Its largest moments, in μB, are 0.58 on N.", "energy_eV": {"HSE06": -1226.406}, "of_which_Kumagai_Oba_correction_eV": 0, "nearest_atoms": ["Al -0.83 -0.48 1.30", "Cd 0.83 0.48 -1.30", "N 0.72 0.42 0.85", "N -0.84 -0.48 3.20", "N -0.81 -2.26 0.64", "N -2.37 0.43 0.64", "N 0.76 2.48 -2.06", "N 2.53 -0.58 -2.06", "N -1.02 -0.59 -2.07"], "next_state_found": {"method": "HSE06", "higher_by_eV": {"HSE06": 0.05}, "net_spin_μB": 1, "structure": "One Al lies on a 4-fold site of Ga, with 4 N at 1.86 to 1.91 Å. One Cd lies on a 4-fold site of Ga, with 4 N at 2.14 to 2.28 Å. Those two atoms are 3.14 Å apart. Its largest moments, in μB, are 0.62 on N."}}, {"method": "HSE06", "charge": -1, "stable_for_fermi_levels_eV": [0.47, 3.2], "net_spin_μB": 0, "structure": "One Al lies on a 4-fold site of Ga, with 4 N at 1.84 to 1.91 Å. One Cd lies on a 4-fold site of Ga, with 4 N at 2.18 Å. Those two atoms are 3.20 Å apart.", "energy_eV": {"HSE06": -1225.939}, "of_which_Kumagai_Oba_correction_eV": 0.122, "nearest_atoms": ["Al -0.81 -1.38 -0.01", "Cd 0.81 1.38 0.01", "N -0.97 0.32 -0.69", "N -2.35 -2.30 -0.62", "N 0.77 -2.26 -0.62", "N -0.78 -1.37 1.91", "N 2.59 0.37 -0.71", "N 0.82 3.44 -0.71", "N 0.82 1.39 2.19"]}], "search": {"charges_tried": [-3, -2, -1, 0, 1, 2, 3, 4, 5], "r2SCAN_relaxations_in_the_small_cell": 391, "r2SCAN_relaxations_in_the_main_cell": 16, "HSE06_relaxations": 13}, "host_crystal": {"lattice": "relaxed in r²SCAN", "primitive_cell_Å": ["3.1830 0.0000 0.0000", "-1.5915 2.7566 0.0000", "0.0000 0.0000 5.1833"], "atoms_Å": ["Ga 0.0000 1.8377 0.0001", "Ga 1.5915 0.9189 2.5917", "N 0.0000 1.8377 1.9530", "N 1.5915 0.9189 4.5447"], "static_permittivity_in_r2SCAN_xx_yy_zz": [9.6, 9.6, 10.6], "supercells": {"small": {"atoms": 72, "nearest_image_Å": 9.9}, "main": {"atoms": 156, "nearest_image_Å": 12.6, "matrix": [[3, -1, 1], [-2, -3, 2], [1, -2, -2]], "k_point": [0.23, 0.27, 0.25]}, "large": {"atoms": 312, "nearest_image_Å": 16.4}}}, "run_times": ["search of many r²SCAN relaxations, four at a time, in the small cell, 12 runs (72 atoms): 437 to 1,931 s each on 16 vCPUs (AMD EPYC, Intel Xeon).", "r²SCAN relaxation, in the main cell, 21 runs: 49 to 220 s each on 8 vCPUs (AMD EPYC).", "HSE06 band edges, in the primitive cell (4 atoms): 11 s on 32 vCPUs (AMD EPYC).", "r²SCAN band edges, in the primitive cell, 2 runs (4 atoms): 6 to 9 s each on 32 vCPUs (AMD EPYC).", "HSE06 relaxation, in the main cell, 14 runs: 6 to 27 s each on one H100.", "r²SCAN relaxation, in the large cell: 58 s on 32 vCPUs (AMD EPYC).", "r²SCAN relaxation, in the large cell, 3 runs: 6 to 10 s each on one H100."]}